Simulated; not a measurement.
{"formula": "Sc2IrO6", "space_group": "P4_2/mnm", "property": "Mössbauer parameters", "of": {"nucleus": "193Ir"}, "method": {"name": "r²SCAN", "program": "dft", "known_error": "These runs use the DFT code's usual PAW data, as the ground state did."}, "notes": ["The hyperfine field rests on the calculated magnetic order, leaves out its orbital and dipolar parts, which can be as large, and isn't given as a value. It has hardly been tested at this nucleus, and may be several times off.", "Spin–orbit coupling is left out, which can move the gradients at and beside Ir. In our tests it moved some heavy elements' by next to nothing, and Bi's in Bi₂Se₃ by over half.", "The gradients are those of the magnetic state, whose order, uneven filling of the orbitals or slight distortion can give a site a gradient or an asymmetry that the structure's symmetry forbids.", "The gradient at Ir depends on how its open d shell is filled, which spin–orbit coupling, left out here, can change. In our tests on four salts of Fe with nearly degenerate d orbitals, the splittings were mostly 1.6 to 3 times too large.", "A range runs over a site's atoms, which the magnetic state makes differ.", "The remaining notes are on the crystal's structure and ground state.", "The ground state's band edges weren't searched for again with spin–orbit coupling, so its gap with that may be too wide. The ground state's two gaps alone don't show whether spin–orbit coupling has inverted the bands.", "The magnetic orders were compared without spin–orbit coupling, which is strong on Ir, and can change which is lowest.", "r²SCAN can choose the wrong magnetic order, or give one to a crystal that really has none."], "caution": "The crystal's structure or ground state is in some doubt; see the notes after the results.", "structure": {"cell": {"a": 4.741, "c": 9.351}, "sites": [["Sc", "4e", 0, 0, 0.3332], ["Ir", "2a", 0, 0, 0], ["O", "4f", 0.2887, 0.2887, 0], ["O", "8j", 0.3097, 0.3097, 0.3467]], "relaxed_in": "r²SCAN", "starting_structure": "a calculated one from the Alexandria database"}, "values": {"sites": {"Ir": {"isomer_shift_mm_per_s": 0.79, "quadrupole_splitting_mm_per_s": {"from": -0.28, "to": -0.18}, "Vzz_1e21_V_per_m2": {"from": -1.82, "to": -1.14}, "asymmetry": {"from": 0.11, "to": 0.52}, "Vzz_axis": "along c", "contact_hyperfine_field_T": null}}}, "ground_state": {"method": "r²SCAN", "program": "dft", "energy_above_hull_meV_per_atom": 47, "magnetic_order": "antiferromagnetic"}, "notes_on_the_results": {"notes": ["The parameters are for atoms at rest. Velocities are for the γ ray of 73 keV. The splitting has the sign of eQVzz, for the ground level's tabulated quadrupole moment Q of +751 mb (Stone, IAEA, INDC(NDS)-0833, 2021).", "At Ir the calculation gives a contact hyperfine field of size 84.7 to 87.4 T.", "By Löwdin's projections in the DFT code, Ir's d orbitals hold 6.49 electrons, and dxy + dx²−y² − (dxz + dyz)/2 − dz² is +0.11, with z along the axis of Vzz. These counts move charge from anions to cations, so they compare only between sites with like neighbours, and to about 0.03 electron. A positive imbalance makes Vzz more positive, but uneven p orbitals, which aren't counted, often outweigh it.", "The isomer shift is against Ir metal, from the density at the nucleus by a straight line that is fitted to the measured shifts of 7 sites. So few sites make the known error itself unsure, and five of them are complex ions, which we calculated in salts of our own choice.", "The remaining notes are on the crystal's structure and ground state.", "Without a U, the gap in r²SCAN of a compound with moments on an open d shell can be several times too narrow."]}, "run_times": {"this_property": ["r²SCAN single point with electric field gradients (36 atoms, 96 k-points, spin-polarised): 3.0 min on 4 vCPUs (Intel Xeon).", "r²SCAN single point (36 atoms, 96 k-points, spin-polarised): 22 s on 16 vCPUs (AMD EPYC).", "Together these used 18 vCPU-minutes."]}}